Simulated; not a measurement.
{"formula": "Ag5Au7", "space_group": "C2/m", "property": "plasma frequency and Fermi velocity", "method": {"name": "r²SCAN", "program": "The DFT code and BoltzTraP2 26.3.1", "known_error": "In our tests on 28 metals, its plasma frequencies missed the measured ones by 13% in the median and were mostly too high, most of all in the magnets Fe and FeSn, at 1.7 and 2.6 times the measured."}, "notes": ["BoltzTraP2 interpolated the bands from 15721 irreducible k-points. The sums over the Fermi surface are at 300 K, without spin–orbit coupling. The plasma frequency is Drude's, unscreened. All electrons are taken to have one mean free path λ, which isn't calculated. Correlations that make electrons heavier are left out."], "structure": {"cell": {"a": 12.418, "b": 4.132, "c": 9.113, "beta": 116.69}, "sites": [["Ag", "2a", 0, 0, 0], ["Ag", "4i", 0.1673, 0, 0.5006], ["Ag", "4i", 0.2497, 0, 0.2493], ["Au", "2d", 0, 0.5, 0.5], ["Au", "4i", 0.0838, 0, 0.7501], ["Au", "4i", 0.334, 0, 0.9983], ["Au", "4i", 0.4156, 0, 0.7477]], "relaxed_in": "r²SCAN", "starting_structure": "a calculated one from the Alexandria database"}, "values": {"plasma_frequency_eV": 7.31, "rms_fermi_velocity_1e5_m_per_s": 11.9, "resistivity_times_mean_free_path_1e-16_ohm_m2": 11.4, "lowest_plasma_frequency_eV": 7.01, "highest_plasma_frequency_eV": 7.78, "resistivity_times_mean_free_path_along_best_axis_1e-16_ohm_m2": 10.4, "resistivity_times_mean_free_path_along_worst_axis_1e-16_ohm_m2": 12.1}, "ground_state": {"method": "r²SCAN", "program": "dft", "energy_above_hull_meV_per_atom": 7, "magnetic_order": "none"}, "notes_on_the_results": {"notes": ["The plasma frequency is 7.78 eV at 8° from c, 7.12 along b and 7.01 at 8° from the normal to the bc plane, with a root mean square of 7.31. On their own k-mesh, these sums have 0.25 states per eV and atom at the Fermi level.", "The resistivity times λ is 10.4 × 10⁻¹⁶ Ω m² at 8° from c, 11.8 along b and 12.1 at 8° from the normal to the bc plane, with a harmonic mean of 11.4."]}, "run_times": {"this_property": ["r²SCAN single point with band energies, 45 runs (12 atoms, 240 k-points): from 18 s (bands at 636 k-points) to 73 s (bands at 601 k-points) on 16 vCPUs, summing to 27 min.", "BoltzTraP2, band interpolation and Boltzmann transport, 4 runs (12 atoms, 6 bands): from 12 s (295 irreducible k-points) to 24 s (1,909 irreducible k-points) on 4 vCPUs (AMD EPYC), summing to 63 s.", "BoltzTraP2, band interpolation and Boltzmann transport, 2 runs (12 atoms, 6 bands): 63 s (5,408 irreducible k-points) and 12 min (15,721 irreducible k-points) on 32 vCPUs (AMD EPYC).", "Together these used 14 vCPU-hours."]}}